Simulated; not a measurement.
{"title": "First ligand exchange, on AlN(10-10), with one NH₂ on each top Al and one H on each top N: AlHMe₂ monomer binds at N–H and loses H as H₂", "sort": "first ligand exchange", "process": "Steps of this sort occur in a precursor's half-cycle of atomic layer deposition. These molecules and this surface are one of many combinations that were calculated for comparison, and need not be a working process.", "equation": "N–H* + AlHMe₂ → N–AlMe₂* + H₂", "notation": "A star marks what is bound to the surface. Me is methyl. AlHMe₂ arrives as a monomer. Such compounds can form dimers or chains, and the energies leave out what it takes to part those.", "surface": "AlN(10-10), with one NH₂ on each top Al and one H on each top N", "molecules": ["AlHMe₂, hydridodimethylaluminium (DMAH)", "H₂, hydrogen"], "series": [{"series": "on several surfaces: AlHMe₂ monomer binds at X–H and loses H as H₂", "what_changes": "the surface", "here": "AlN(10-10), with one NH₂ on each top Al and one H on each top N"}, {"series": "on AlN(10-10), with one NH₂ on each top Al and one H on each top N: a precursor of Al binds at N–H and loses H as H₂", "what_changes": "the rest of the precursor", "here": "AlHMe₂ monomer"}], "method": {"slab": "The slab was cut from the bulk crystal, with 4 bilayers and the same ending on its back. That and the lowest 2 bilayers are held. The best arrangements from annealing with the learned potential PET-MAD-S were at most 0.01 eV lower in DFT. The cell has r²SCAN+rVV10's own lattice constants. For this record DFT relaxed all but the 72 held atoms of the slab's 144 (Al₄₈N₆₀H₃₆), in a periodic cell of 10.56 by 9.95 Å at 118° (0.93 nm²) that is 30 Å high.", "dft": "Plane-wave PAW DFT in our DFT code, with a cutoff of 510 eV (around which the plane waves fade out), the Γ point alone, Gaussian smearing of 0.01 eV and a dipole correction. Each gas is one molecule in a box, at the same cutoff. Structures were converged on r²SCAN+rVV10's own forces, to 0.03 eV/Å unless a doubt says otherwise, by our optimiser, in which a learned potential only chooses the next point. Each energy is then a single point with a search for lower electronic states, magnetic ones included. The values in HSE06-D3(BJ), rev-vdW-DF2, RPBE and ωB97M-V are such single points on r²SCAN+rVV10's structures, and not those methods' own minima or saddles. RPBE has no dispersion term, so can put a state that dispersion binds, as it does a large adsorbed molecule, far too high.", "search": "Paths were searched with the potential PET-MAD (PET-MAD-S 1.6, learned from r²SCAN without spin), with D3(BJ) added. From 14 choices of reacting atoms it relaxed 260 poses with the bonds half made, tried to climb from 41 of them to saddles, and drove the bonds from 20 other starts, and found 35 paths, repeats included. The choices were of these sorts: at an NH₂ bonded to one Al, with that group's own hydrogen; at an NH bonded to three Al, with that group's own hydrogen; at an NH₂ bonded to one Al, with the proton of a neighbour, an NH₂ bonded to one Al; at an NH bonded to three Al, with the proton of a neighbour, an NH₂ bonded to one Al; at an NH₂ bonded to one Al, with the proton of a neighbour, an NH bonded to three Al; at an NH bonded to three Al, with the proton of a neighbour, an NH bonded to three Al; at an NH bonded to three Al, with that group's own hydrogen, from a start that also touches an NH₂ bonded to one Al; at an NH₂ bonded to one Al, with that group's own hydrogen, from a start that also touches an NH bonded to three Al; and 2 more. A second learned potential made 177 further searches for saddles and relaxed 200 poses of the adsorbed gas. The path that is given began as the second potential's proposal. 9 of the lowest paths were then tried in DFT. The record gives one that runs downhill from the gas if there is one, and otherwise the lowest, preferring those without side reactions. Each saddle has a negative curvature in DFT, and was followed down on both sides. A lower path, or another reaction altogether, may exist. Any barrier between the gas and the path's start wasn't searched for in DFT.", "zero_point_terms": "They are harmonic, from the vibrations of 18 atoms at and around the reacting bonds, with all the others held. Each is for r²SCAN+rVV10's own states, and needn't suit a method whose value is between others.", "warnings": "The optimiser's points go through the program's interface for dynamics, which can warn of a trajectory's energy whenever the search jumps to an unrelated structure. A real change of electronic state at a given structure shows against its single point, and is then listed as a doubt."}, "known_errors": ["This sort of step missed our check against measurements. Against 4 measured apparent activation energies, of silanes with silica's OH and of water with Al–CH₃, with zero-point terms added, r²SCAN+rVV10 was off by 0.27 eV on average (31% of their mean size), and too low in 2. On the same structures the error was 0.26 eV (30%) in HSE06-D3(BJ), 0.28 eV (33%) in rev-vdW-DF2, 0.48 eV (56%) in RPBE. Of 5 differences over 0.3 eV between those cases, r²SCAN+rVV10 had the right sign in 3, and was off by 0.45 eV (55%) on average. One reference was measured in supercritical CO₂, and one is our slope through two measured rates. No barrier of a metal precursor, or on a nitride, was checked. As a rough test of energies, one molecule's ligand exchanges in r²SCAN+rVV10 released this share of a whole cycle's measured heat, which includes the film's condensation: 72% for Al₂O₃.", "In 97 random steps of this kind, searched with one potential, a second search with twice the tries found a path more than 0.1 eV lower, or one with no barrier, in 16, where barriers averaged 0.9 eV. Three slower ones hadn't ended, and neither search can find a mechanism that wasn't among its routes.", "On our structures, mostly of non-metals, VASP's single points repeated 133 of r²SCAN+rVV10's barriers to 0.008 eV on average (1% of their mean size), and 159 reaction energies to 0.012 eV (1%). A finer k-mesh moved such values by under 0.01 eV on average (under 1%), and by 0.17 eV at most.", "Energies are electronic ones, extrapolated to no smearing, with no zero-point, thermal or entropy terms and no spin–orbit coupling. They hold for this slab and coverage, and the slab's size wasn't varied for this case."], "doubts": ["Some of these results are doubtful; see the notes after them."], "reacting_bonds": {"site_and_mechanism": "at an NH₂ bonded to one Al, with the proton of a neighbour, an NH₂ bonded to one Al", "bonds_to_form": ["H111–H146", "Al145–N103"], "bonds_to_break": ["N109–H111", "Al145–H146"], "pairs_that_the_search_drew_together": ["H104–N109"], "bonds_free_to_break_or_stay": ["N103–H104"]}, "outcome": "Two saddles were found on the path.", "values": [{"quantity": "barrier", "definition": "The energy of saddle 2 less that of the adsorbed complex. It's the path's largest rise from a minimum to a later saddle. The path itself starts 0.04 eV above the latter, and no barrier between those two was calculated.", "eV": {"r²SCAN+rVV10": 0.83, "HSE06-D3(BJ)": 0.91, "rev-vdW-DF2": 0.79, "RPBE": 0.79, "ωB97M-V": 0.99}, "agreement": "The slab's 4 methods with dispersion span 0.20 eV, or 24% of r²SCAN+rVV10's value.", "zero_point_term_to_add_eV": {"r²SCAN+rVV10": -0.12}}, {"quantity": "saddle's energy from the gas", "definition": "The energy of saddle 2 less that of the reactants apart. It's negative where the saddle lies below the gas's level.", "eV": {"r²SCAN+rVV10": -0.9, "HSE06-D3(BJ)": -0.9, "rev-vdW-DF2": -0.72, "RPBE": 0.09, "ωB97M-V": -0.71}, "agreement": "The slab's 4 methods with dispersion agree on the sign, and span 0.19 eV, or 21% of r²SCAN+rVV10's value. RPBE, without dispersion, has the opposite sign to r²SCAN+rVV10.", "zero_point_term_to_add_eV": {"r²SCAN+rVV10": 0.0}}, {"quantity": "reverse barrier, out of an earlier well", "definition": "The energy of saddle 1 less that of intermediate 1. It's the largest such rise on the way back from the path's end. In ωB97M-V, another of the path's saddles or minima gives a larger value, which is the one given. Intermediate 1 comes before the step's own change is complete, and from the path's end back to it the largest rise is only 0.07 eV in r²SCAN+rVV10.", "eV": {"r²SCAN+rVV10": 0.18, "HSE06-D3(BJ)": 0.2, "rev-vdW-DF2": 0.18, "RPBE": 0.22, "ωB97M-V": 0.24}, "agreement": "The slab's 4 methods with dispersion span 0.06 eV, or 33% of r²SCAN+rVV10's value.", "zero_point_term_to_add_eV": {"r²SCAN+rVV10": -0.09}}, {"quantity": "adsorption energy", "definition": "The energy of the adsorbed complex less that of the reactants apart. It's negative where the gas binds, before it reacts. Only places near the reacting sites were searched.", "eV": {"r²SCAN+rVV10": -1.73, "HSE06-D3(BJ)": -1.81, "rev-vdW-DF2": -1.51, "RPBE": -0.69, "ωB97M-V": -1.71}, "agreement": "The slab's 4 methods with dispersion agree on the sign, and span 0.30 eV, or 17% of r²SCAN+rVV10's value. RPBE, without dispersion, has the same sign as r²SCAN+rVV10.", "zero_point_term_to_add_eV": {"r²SCAN+rVV10": 0.12}}, {"quantity": "reaction energy", "definition": "The energy of the products apart less that of the reactants apart. It's negative where the step releases energy. The surface after was relaxed from this path's end, and may not be in its lowest form.", "eV": {"r²SCAN+rVV10": -2.08, "HSE06-D3(BJ)": -2.09, "rev-vdW-DF2": -1.87, "RPBE": -1.18, "ωB97M-V": -2.02}, "agreement": "The slab's 4 methods with dispersion agree on the sign, and span 0.22 eV, or 11% of r²SCAN+rVV10's value. RPBE, without dispersion, has the same sign as r²SCAN+rVV10.", "zero_point_term_to_add_eV": {"r²SCAN+rVV10": -0.11}}, {"quantity": "reaction energy to the lowest product found", "definition": "The same equation's energy, to the lowest product of a separate search over sites and conformers, which a learned potential proposed and DFT relaxed. No path to that product was calculated. This case's series take this value. Its route or site, before it relaxed: at an NH bonded to three Al, with that group's own hydrogen. In it N94 is bonded to Al75, Al77, Al88 and Al145; Al145 is bonded to N94, N103, C147 and C151. It's the lower of the two in r²SCAN+rVV10, but in RPBE the product of the plain reaction energy lies lower.", "eV": {"r²SCAN+rVV10": -2.38, "HSE06-D3(BJ)": -2.44, "rev-vdW-DF2": -2.13, "RPBE": -1.1, "ωB97M-V": -2.36}, "agreement": "The slab's 4 methods with dispersion agree on the sign, and span 0.31 eV, or 13% of r²SCAN+rVV10's value. RPBE, without dispersion, has the same sign as r²SCAN+rVV10."}, {"quantity": "reaction energy before anything leaves", "definition": "The energy of the path's end less that of the reactants apart.", "eV": {"r²SCAN+rVV10": -0.97, "HSE06-D3(BJ)": -0.97, "rev-vdW-DF2": -0.82, "RPBE": -0.01, "ωB97M-V": -0.95}, "agreement": "The slab's 4 methods with dispersion agree on the sign, and span 0.15 eV, or 15% of r²SCAN+rVV10's value.", "zero_point_term_to_add_eV": {"r²SCAN+rVV10": -0.03}}, {"quantity": "desorption energy of what leaves", "definition": "The energy of the products apart less that of the path's end. It includes the surface's relaxation afterwards, and no barrier to it was searched for.", "eV": {"r²SCAN+rVV10": -1.11, "HSE06-D3(BJ)": -1.12, "rev-vdW-DF2": -1.06, "RPBE": -1.17, "ωB97M-V": -1.07}, "agreement": "The slab's 4 methods with dispersion agree on the sign, and span 0.06 eV, or 5% of r²SCAN+rVV10's value. RPBE, without dispersion, has the same sign as r²SCAN+rVV10.", "zero_point_term_to_add_eV": {"r²SCAN+rVV10": -0.09}}], "rate_constants": {"about": "log₁₀ of rates in s⁻¹ over one saddle at one site, by harmonic transition-state theory. Each takes its method's energies, and r²SCAN+rVV10's quantum vibrations of the atoms that the zero-point terms cover, with those under 50 cm⁻¹ raised to that. The spread is that of the methods with dispersion. It isn't the whole error, since tunnelling, other paths, anharmonic motion and the other atoms' entropy are left out. None is given where a barrier is too low for the theory, or from a molecule that the method binds by under 3kT. They haven't been checked against measurements, and aren't rates of growth or etching.", "tables": [{"of": "From the gas over saddle 2. It's for a free site and an ideal gas at 1 Torr, and holds while adsorbed molecules mostly desorb again. None is given where they would mostly fill the site.", "rates": [{"celsius": 400, "log10_per_second": {"r²SCAN+rVV10": null, "HSE06-D3(BJ)": null, "rev-vdW-DF2": null, "RPBE": -1.3, "ωB97M-V": 4.7}}]}, {"of": "From the adsorbed complex over saddle 2. The molecule can desorb instead, so this doesn't rank gases by how readily they react.", "rates": [{"celsius": 100, "log10_per_second": {"r²SCAN+rVV10": 3.0, "HSE06-D3(BJ)": 2.0, "rev-vdW-DF2": 3.6, "RPBE": 3.6, "ωB97M-V": 0.8}, "spread_in_decades": 2.8}, {"celsius": 200, "log10_per_second": {"r²SCAN+rVV10": 5.1, "HSE06-D3(BJ)": 4.3, "rev-vdW-DF2": 5.6, "RPBE": 5.5, "ωB97M-V": 3.3}, "spread_in_decades": 2.3}, {"celsius": 300, "log10_per_second": {"r²SCAN+rVV10": 6.5, "HSE06-D3(BJ)": 5.8, "rev-vdW-DF2": 6.9, "RPBE": 6.8, "ωB97M-V": 5.0}, "spread_in_decades": 1.9}, {"celsius": 400, "log10_per_second": {"r²SCAN+rVV10": 7.4, "HSE06-D3(BJ)": 6.9, "rev-vdW-DF2": 7.8, "RPBE": 7.7, "ωB97M-V": 6.2}, "spread_in_decades": 1.6}]}]}, "states": {"about": "All of these are r²SCAN+rVV10's, unless a key names another method. An atom's number is its place in the cell, and a bonded neighbour is any atom within about 1.3 times the sum of the covalent radii, which at a saddle can be a mere contact. Energies count from the surface before the step, with any arriving gas far away. An imaginary wavenumber is from DFT's curvature along a direction that the optimiser's model gave, so its size is a lower limit. Stiff vibrations are the harmonic ones above 1300 cm⁻¹, of the atoms around the reacting bonds alone. A slab's gap and edges are those of the whole thin slab at its k-points, surface states and underside included, so they aren't the material's own. Where a molecule has no bound empty level, its LUMO is a state of its box. The dipole is the whole cell's, and is positive where its positive end is on top.", "in_order": [{"state": "the surface before the step", "is": "a minimum", "lengths_Å": {"N109–H111": 1.01, "H104–N109": 2.24, "N103–H104": 1.01}, "stiff_vibrations_per_cm": [1570, 1587, 3472, 3483, 3580, 3585], "bonded_neighbours_Å": {"N103": "H105 1.01, H104 1.01, Al87 1.83", "H104": "N103 1.01", "N109": "H111 1.01, H110 1.01, Al89 1.83", "H111": "N109 1.01"}, "bader_charges_e": {"N103": -1.55, "H104": 0.38, "N109": -1.55, "H111": 0.35}, "gap_eV": {"r²SCAN+rVV10": 4.15, "HSE06-D3(BJ)": 4.92}, "band_edges_from_the_vacuum_eV": {"r²SCAN+rVV10": {"highest_filled": -5.27, "lowest_empty": -1.12}, "HSE06-D3(BJ)": {"highest_filled": -5.92, "lowest_empty": -1.0}}, "dipole_e_Å": 0.0}, {"state": "the arriving gas", "is": "a molecule of AlC₂H₇", "lengths_Å": {"Al145–H146": 1.59}, "bonded_neighbours_Å": {"Al145": "H146 1.59, C147 1.95, C151 1.95", "H146": "Al145 1.59"}, "bader_charges_e": {"Al145": 2.32, "H146": -0.77}, "homo_lumo_gap_eV": {"r²SCAN+rVV10": 5.52, "HSE06-D3(BJ)": 6.16}}, {"state": "the adsorbed complex", "is": "a minimum off the path, the lowest that was found with the gas whole, which may lie at another site", "energy_eV": -1.73, "lengths_Å": {"Al145–H146": 1.64, "Al145–N103": 2.0, "Al145–H105": 2.4}, "bonded_neighbours_Å": {"N103": "H105 1.02, H104 1.03, Al87 1.90, Al145 2.00", "H105": "N103 1.02", "Al145": "H146 1.64, C151 1.97, C147 1.98, N103 2.00", "H146": "Al145 1.64"}, "bader_charges_e": {"N103": -1.68, "H105": 0.4, "Al145": 2.39, "H146": -0.77, "sum over the atoms from the gas": 0.03}, "gap_eV": {"r²SCAN+rVV10": 3.89, "HSE06-D3(BJ)": 4.65}, "dipole_e_Å": -0.52}, {"state": "the path's start", "is": "a minimum", "energy_eV": -1.69, "lengths_Å": {"H111–H146": 2.0, "Al145–N103": 1.99, "N109–H111": 1.01, "Al145–H146": 1.64, "H104–N109": 2.4, "N103–H104": 1.02}}, {"state": "saddle 1", "is": "a saddle", "energy_eV": -1.17, "lengths_Å": {"H111–H146": 2.07, "Al145–N103": 1.92, "N109–H111": 1.02, "Al145–H146": 1.68, "H104–N109": 1.18, "N103–H104": 1.49}, "angles_deg": {"N109–H111–H146": 128, "Al145–H146–H111": 96, "H146–Al145–N103": 101, "H104–N103–Al145": 89}, "imaginary_wavenumber_per_cm": 364, "bonded_neighbours_Å": {"N103": "H105 1.02, Al87 1.84, Al145 1.92", "H104": "N109 1.18", "N109": "H110 1.02, H111 1.02, H104 1.18, Al89 1.90", "H111": "N109 1.02", "Al145": "H146 1.68, N103 1.92, C147 1.98, C151 1.99", "H146": "Al145 1.68"}, "bader_charges_e": {"N103": -1.86, "H104": 0.49, "N109": -1.43, "H111": 0.4, "Al145": 2.4, "H146": -0.77}, "gap_eV": {"r²SCAN+rVV10": 3.76, "HSE06-D3(BJ)": 4.43}, "dipole_e_Å": -0.54}, {"state": "intermediate 1", "is": "a minimum", "energy_eV": -1.35, "lengths_Å": {"H111–H146": 1.63, "Al145–N103": 1.87, "N109–H111": 1.04, "Al145–H146": 1.7, "H104–N109": 1.02, "N103–H104": 2.87}, "bonded_neighbours_Å": {"N103": "H105 1.02, Al87 1.80, Al145 1.87", "H104": "N109 1.02", "N109": "H104 1.02, H111 1.04, H110 1.05, Al89 1.93", "H111": "N109 1.04", "Al145": "H146 1.70, N103 1.87, C147 1.98, C151 2.00", "H146": "Al145 1.70"}, "bader_charges_e": {"N103": -1.94, "H104": 0.41, "N109": -1.41, "H111": 0.43, "Al145": 2.4, "H146": -0.75}, "gap_eV": {"r²SCAN+rVV10": 3.26, "HSE06-D3(BJ)": 3.92}, "dipole_e_Å": -0.62}, {"state": "saddle 2", "is": "a saddle", "energy_eV": -0.9, "lengths_Å": {"H111–H146": 0.87, "Al145–N103": 1.82, "N109–H111": 1.6, "Al145–H146": 1.88, "H104–N109": 1.02, "N103–H104": 2.88}, "angles_deg": {"N109–H111–H146": 178, "Al145–H146–H111": 97, "H146–Al145–N103": 101, "H104–N103–Al145": 75}, "imaginary_wavenumber_per_cm": 326, "bonded_neighbours_Å": {"N103": "H105 1.02, Al87 1.81, Al145 1.82", "H104": "N109 1.02", "N109": "H104 1.02, H110 1.02, Al89 1.86", "H111": "H146 0.87", "Al145": "N103 1.82, H146 1.88, C147 1.96, C151 1.97", "H146": "H111 0.87, Al145 1.88"}, "bader_charges_e": {"N103": -1.95, "H104": 0.36, "N109": -1.49, "H111": 0.26, "Al145": 2.41, "H146": -0.41}, "gap_eV": {"r²SCAN+rVV10": 3.87, "HSE06-D3(BJ)": 4.6}, "dipole_e_Å": -0.33}, {"state": "the path's end", "is": "a minimum", "energy_eV": -0.97, "lengths_Å": {"H111–H146": 0.76, "Al145–N103": 1.79, "N109–H111": 2.38, "Al145–H146": 2.32, "H104–N109": 1.01, "N103–H104": 2.68}, "bonded_neighbours_Å": {"N103": "H105 1.02, Al145 1.79, Al87 1.83", "H104": "N109 1.01", "N109": "H104 1.01, H110 1.02, Al89 1.83", "H111": "H146 0.76", "Al145": "N103 1.79, C147 1.96, C151 1.96", "H146": "H111 0.76"}, "bader_charges_e": {"N103": -1.94, "H104": 0.35, "N109": -1.55, "H111": 0.03, "Al145": 2.4, "H146": -0.07}, "gap_eV": {"r²SCAN+rVV10": 4.19, "HSE06-D3(BJ)": 4.95}, "dipole_e_Å": -0.13}, {"state": "the surface after the step", "is": "a minimum", "lengths_Å": {"Al145–N103": 1.84, "H104–N109": 1.02, "N103–H104": 3.45}, "bonded_neighbours_Å": {"N103": "H105 1.02, Al87 1.80, Al145 1.84", "H104": "N109 1.02", "N109": "H104 1.02, H110 1.02, Al89 1.90, Al145 2.00", "Al145": "N103 1.84, N109 2.00, C147 1.98, C151 1.99"}, "bader_charges_e": {"N103": -1.95, "H104": 0.37, "N109": -1.63, "Al145": 2.45}, "gap_eV": {"r²SCAN+rVV10": 3.57, "HSE06-D3(BJ)": 4.27}, "band_edges_from_the_vacuum_eV": {"r²SCAN+rVV10": {"highest_filled": -5.57, "lowest_empty": -2.0}, "HSE06-D3(BJ)": {"highest_filled": -6.17, "lowest_empty": -1.9}}, "dipole_e_Å": -0.47, "other_bonds_since_the_reactants": "N109–Al145 formed"}, {"state": "the leaving gas", "is": "a molecule of H₂", "lengths_Å": {"H111–H146": 0.74}, "stiff_vibrations_per_cm": [4434], "bonded_neighbours_Å": {"H111": "H146 0.74", "H146": "H111 0.74"}, "bader_charges_e": {"H111": 0.0, "H146": 0.0}, "homo_lumo_gap_eV": {"r²SCAN+rVV10": 10.91, "HSE06-D3(BJ)": 11.49}}]}, "structures": {"about": "Positions in Å of the reacting groups and the atoms that hold them, with the vacuum along +z. The slab is periodic in its plane, so two bonded atoms may be printed a cell apart. The minima and saddles are r²SCAN+rVV10's.", "the path's start": "Al87 0.60 8.77 17.54; Al89 3.32 10.24 17.55; N103 0.75 8.49 19.42; H104 1.09 9.40 19.74; H105 -0.24 8.41 19.71; N109 3.40 9.93 19.33; H110 3.40 10.68 20.01; H111 3.52 9.05 19.81; Al145 1.74 7.34 20.70; H146 3.16 7.09 19.92; C147 1.91 8.42 22.34; H148 2.44 9.36 22.20; H149 2.44 7.87 23.13; H150 0.93 8.67 22.76; C151 0.78 5.62 20.91; H152 0.56 5.08 19.98; H153 1.43 4.95 21.49; H154 -0.16 5.69 21.48", "saddle 1": "Al87 0.61 8.77 17.59; Al89 3.32 10.25 17.48; N103 1.00 8.56 19.38; H104 2.18 9.47 19.46; H105 0.25 9.03 19.90; N109 3.26 9.92 19.35; H110 3.39 10.75 19.92; H111 3.82 9.18 19.77; Al145 1.84 7.42 20.67; H146 3.33 7.17 19.93; C147 2.05 8.44 22.35; H148 2.59 9.38 22.24; H149 2.58 7.86 23.12; H150 1.08 8.69 22.78; C151 0.94 5.65 20.89; H152 0.72 5.14 19.95; H153 1.60 4.99 21.47; H154 0.00 5.73 21.44", "saddle 2": "Al87 0.60 8.78 17.59; Al89 3.34 10.22 17.54; N103 0.80 8.56 19.38; H104 3.11 10.17 20.00; H105 0.34 9.37 19.80; N109 3.73 9.77 19.30; H110 4.69 10.01 19.57; H111 3.46 8.29 19.84; Al145 1.60 7.73 20.78; H146 3.34 7.48 20.12; C147 1.92 8.83 22.38; H148 2.22 9.86 22.17; H149 2.68 8.39 23.03; H150 1.01 8.89 22.98; C151 1.18 5.82 21.08; H152 0.96 5.23 20.18; H153 1.96 5.30 21.65; H154 0.27 5.79 21.69", "the path's end": "Al87 0.60 8.77 17.57; Al89 3.35 10.21 17.55; N103 0.83 8.54 19.38; H104 3.13 9.77 20.01; H105 0.78 9.51 19.72; N109 3.79 9.70 19.25; H110 4.71 9.99 19.59; H111 3.57 7.51 20.16; Al145 1.33 7.64 20.85; H146 3.43 6.79 20.36; C147 1.84 8.69 22.42; H148 2.13 9.72 22.19; H149 2.67 8.23 22.96; H150 1.00 8.75 23.13; C151 0.94 5.73 21.05; H152 0.83 5.16 20.13; H153 1.69 5.22 21.67; H154 -0.02 5.64 21.58"}, "notes_on_the_results": {"doubts": ["The products apart lie below the path's end, so the surface or the molecule has rearranged, and the desorption energy is no plain binding energy."]}, "run_times": ["search for the step's paths with the learned potential PET-MAD and D3(BJ) (154 atoms): 10,790 s on 16 vCPUs (AMD EPYC).", "first guesses at the step's saddles with the learned potential PET-MAD and D3(BJ) (154 atoms): 571 s on 16 vCPUs (Intel Xeon).", "searches for saddles and their ends with a learned potential, and not DFT, 3 runs (154 atoms): 42 to 354 s each on one shared H100.", "turning groups about their bonds, with no energies: 5 s on 4 vCPUs (Intel Xeon).", "relaxations with a learned potential, and not DFT, 2 runs (152 to 154 atoms): 28 to 58 s each on one shared H100.", "checks of the proposed structures with the learned potential PET-MAD and D3(BJ), 2 runs (154 atoms): 47 to 371 s each on 8 vCPUs (Intel Xeon).", "r²SCAN+rVV10 relaxation in our DFT code, with the learned potential PET-MAD choosing the steps, 12 runs (144 to 154 atoms): 31 to 107 s each on 16 vCPUs (AMD EPYC, Intel Xeon).", "r²SCAN+rVV10 single point in our DFT code, with a search for lower electronic states, 17 runs (144 to 154 atoms): 32 to 137 s each on 16 vCPUs (AMD EPYC, Intel Xeon, Intel Xeon 6975P-C).", "r²SCAN+rVV10 relaxation of a molecule in our DFT code, with the learned potential PET-MAD choosing the steps, 2 runs (2 to 10 atoms): 17 to 75 s each on 8 vCPUs (AMD EPYC, Intel Xeon).", "r²SCAN+rVV10 single point of a molecule in our DFT code, with a search for lower electronic states, 2 runs (2 to 10 atoms): 19 to 65 s each on 8 vCPUs (AMD EPYC 9755, Intel Xeon).", "r²SCAN+rVV10 search for saddles and their ends in our DFT code, with the learned potential PET-MAD choosing the steps, 3 runs (154 atoms): 593 to 1,110 s each on 16 vCPUs (AMD EPYC, Intel Xeon).", "search for the lowest product with the learned potential PET-MAD and D3(BJ) (154 atoms): 552 s on 16 vCPUs (AMD EPYC).", "rev-vdW-DF2 single point in our DFT code, with a search for lower electronic states, 3 runs (144 to 154 atoms): 35 to 38 s each on 16 vCPUs (AMD EPYC, Intel Xeon).", "RPBE single point in our DFT code, with a search for lower electronic states, 3 runs (144 to 154 atoms): 17 to 66 s each on 16 vCPUs (AMD EPYC, Intel Xeon).", "HSE06-D3(BJ) single point in our DFT code, with a search for lower electronic states, 2 runs (152 to 154 atoms): 12 to 13 s each on one H100.", "ωB97M-V single point in our DFT code, with a search for lower electronic states, 2 runs (152 to 154 atoms): 24 to 35 s each on one H100.", "rev-vdW-DF2 single point of a molecule in our DFT code, with a search for lower electronic states, 2 runs (2 to 10 atoms): 15 to 27 s each on 8 vCPUs (AMD EPYC 9755, Intel Xeon).", "RPBE single point of a molecule in our DFT code, with a search for lower electronic states, 2 runs (2 to 10 atoms): 8 to 13 s each on 8 vCPUs (AMD EPYC 9755, Intel Xeon).", "HSE06-D3(BJ) single point of a molecule in our DFT code, with a search for lower electronic states, 2 runs (2 to 10 atoms): 17 to 24 s each on 8 vCPUs (AMD EPYC, AMD EPYC 9755).", "ωB97M-V single point of a molecule in our DFT code, with a search for lower electronic states, 2 runs (2 to 10 atoms): 42 to 84 s each on 8 vCPUs (AMD EPYC, AMD EPYC 9755).", "HSE06-D3(BJ) single point in our DFT code, with a search for lower electronic states (144 atoms): 16 s on one H200.", "ωB97M-V single point in our DFT code, with a search for lower electronic states (144 atoms): 23 s on one H200.", "rev-vdW-DF2 single points on 5 structures in our DFT code, with a search for lower electronic states (154 atoms): 161 s on 16 vCPUs (AMD EPYC).", "RPBE single points on 5 structures in our DFT code, with a search for lower electronic states (154 atoms): 149 s on 16 vCPUs (Intel Xeon).", "HSE06-D3(BJ) single points on 5 structures in our DFT code, with a search for lower electronic states (154 atoms): 61 s on one H100.", "ωB97M-V single points on 5 structures in our DFT code, with a search for lower electronic states (154 atoms): 117 s on one H100.", "r²SCAN+rVV10 force constants by finite differences in our DFT code, 7 runs (144 to 154 atoms): 197 to 1,055 s each on 16 vCPUs (AMD EPYC, AMD EPYC 9755, Intel Xeon).", "r²SCAN+rVV10 force constants by finite differences in our DFT code, 2 runs (2 to 10 atoms): 35 to 367 s each on 8 vCPUs (AMD EPYC 9755, Intel Xeon)."]}